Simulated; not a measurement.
{"formula": "SmNiO3", "space_group": "Pnma", "property": "surface energy and work function", "of": {"face": "(0 1 0)", "terminations": ["half a plane of O, with Ni at 0.32 Å beneath it as cut", "half a plane of O, with SmO at 1.56 Å beneath it as cut"]}, "method": {"name": "r²SCAN on a slab", "program": "our DFT code", "known_error": "In our r²SCAN tests on four faces of Fe and Ni, work functions were 0.25 to 1.0 eV too low, and Fe's mean surface energy matched measurement; other magnets' are untested."}, "notes": ["The slab was started in the crystal's magnetic order, and no other was tried at the face.", "The surface stress is rough: in our test on one face of a metal, it went from 0.8 to 1.9 N/m with the mesh and the thickness.", "The moments are sizes, for each element's outermost atoms, however deep those lie. Each is within a sphere whose radius is about 0.4 of its atom's shortest bond, so a change in that bond at the face changes the value by that alone.", "The cut leaves half of one plane on each side, and a face that ends in a whole plane can have very different values.", "The cut breaks 17.4 Sm–O (2.35 to 2.63 Å) and 13.9 Ni–O (1.93 to 1.96 Å) bonds per nm², for the two new faces together.", "The slab's two sides differ, so its energy and stress are their means, and any pair of numbers is in the order of the terminations.", "The slab's atoms weren't shaken in DFT, so any distortion that orders the orbitals at the face may have been missed. In our tests with a U on six faces whose ions have a choice of orbitals, shaking lowered two surface energies, by 12 and 23%.", "The slab is bare and stoichiometric. A learned potential (PET-OMat) chose its cut and starting positions, from which r²SCAN relaxed it, with its middle held. A reconstruction may have been missed, and no other thickness was tried.", "The remaining notes are on the crystal's structure and ground state.", "Sm is calculated as trivalent, with its 4f electrons held in the core, so their moment and levels are left out. Its PAW file is pslibrary's, regenerated with an added f projector that was set by agreement with VASP.", "Without a U, r²SCAN can turn an insulating oxide or halide with moments into a metal.", "r²SCAN can give a metal moments that are too large, or that the real one lacks, and can choose the wrong order."], "caution": "Some of these results are doubtful; see the notes after them.", "structure": {"cell": {"a": 5.437, "b": 7.532, "c": 5.291}, "sites": [["Sm", "4c", 0.056, 0.25, 0.4872], ["Ni", "4a", 0, 0, 0], ["O", "4c", 0.4844, 0.25, 0.5809], ["O", "8d", 0.2073, 0.5429, 0.7074]], "relaxed_in": "r²SCAN", "starting_structure": "a measured one from the Crystallography Open Database", "slab": {"atoms": 80, "thickness_A": 15.1, "surface_cell": {"a": 5.44, "b": 10.58, "gamma": 90.0}}}, "values": {"mean_surface_energy_J_per_m2": 1.86, "work_function_eV": [5.44, 5.32], "mean_tensile_surface_stress_averaged_over_directions_N_per_m": 0.9, "outer_atoms_move_out_from_slab_middle_A": [{"O": -0.02}, {"O": -0.21}], "moment_within_spheres_of_topmost_atoms_μB": [{"Ni": 1.16}, {"Ni": 0.93}], "their_moment_within_spheres_in_the_crystal_μB": [{"Ni": 0.96}, {"Ni": 0.96}]}, "ground_state": {"method": "r²SCAN", "program": "our DFT code", "energy_above_hull_meV_per_atom": 0, "magnetic_order_without_4f_moments": "ferromagnetic"}, "notes_on_the_results": {"notes": ["In r²SCAN+U (U = 2.4 eV on Ni) the crystal is a metal. Here it's relaxed and cut without the U, which our slabs keep only for closed shells, or for magnets with a clear gap. The slab's d or f electrons may still have settled in other orbitals than the crystal's, which isn't checked directly.", "Another cut of this face gives 1.87 J/m², as the mean of its two sides.", "The remaining notes are on the crystal's structure and ground state.", "Learned potentials relaxed some other structures of this formula and put them higher, and DFT didn't calculate them, so one may still be lower."]}, "run_times": {"this_property": ["The learned potential PET-OMat, first guess at the structure, which DFT may not use (20 atoms): 10 s on 4 vCPUs (AMD EPYC).", "The learned potential PET-OMat, screening and relaxations of candidate slabs, 4 runs: from 64 s (at most 96 atoms, 1 face) to 5.8 min (at most 96 atoms, 11 faces) on 16 vCPUs (AMD EPYC), summing to 11 min.", "Our DFT code, r²SCAN relaxation in a fixed cell (80 atoms, 20 k-points, spin-polarised, cell with vacuum, 12 steps): 20 s on one H100 GPU.", "Our DFT code, r²SCAN relaxation in a fixed cell, 4 runs (spin-polarised, cell with vacuum): from 58 s (40 atoms, 35 k-points, 6 steps) to 4.6 min (80 atoms, 20 k-points, 5 steps) on 16 vCPUs, summing to 11 min.", "Our DFT code, r²SCAN single point, 9 runs (spin-polarised): from 24 s (20 atoms, 990 k-points) to 10 min (80 atoms, 60 k-points, cell with vacuum) on 16 vCPUs, summing to 33 min.", "Together these used 14 vCPU-hours and 20 s of an H100.", "These runs were for 5 cuts of its faces together."]}}